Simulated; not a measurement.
{"reaction": "BH2(iPr) → BH2 + iPr", "what": "Loss of iPr from isopropylborane as a radical, in the gas", "ligands": {"iPr": "isopropyl"}, "about": "Each species is calculated as one uncharged molecule in vacuum, in its lowest form found, whatever its form in a real solid, liquid or vapour. Molecules are chosen to fill series, and some have never been made.", "series": ["Loss of iPr from MH2(iPr) as a radical, in the gas", "Loss of X from BH2X as a radical, in the gas", "Loss of iPr from B(iPr)Z2 as a radical, in the gas"], "method": {"program": "The DFT code, in Gaussian basis sets, with all electrons and scalar relativity (X2C).", "structures": "Shapes, conformers and spins were searched with the learned potential OrbMol-v2. The lowest few of each spin were then relaxed in PBE0-D3(BJ), which also gave the harmonic vibrations. That used x2c-TZVPPall on C and H, and the energies' basis on other atoms.", "energies": "Single points on those structures, each with a search for lower electronic states, in x2c-TZVPPall (quadruple zeta from K on) with added diffuse functions, and with no counterpoise correction. Open shells are unrestricted, and so is a singlet where that lowers it. Each species has the spin that is lowest in ωB97M-V, which is the main method. ωB97M(2) is a double hybrid.", "CCSD(T)": "On restricted Hartree–Fock orbitals, in x2c-TZVPPall, plus MP2's change on going to x2c-QZVPPall with added diffuse functions. Hf to Hg instead have cc-pwCVTZ-PP and cc-pwCVQZ-PP, with core potentials. The valence is correlated, with any shells just under it, and the rest is frozen. It isn't extrapolated to a complete basis.", "thermal_terms": "An ideal gas at 1 bar, of rigid rotors with PBE0-D3(BJ)'s unscaled harmonic vibrations. The entropy of modes under about 100 cm⁻¹ is damped by Grimme's formula. Only one conformer counts, so entropies and free energies of floppy molecules are rough. All the methods share these terms, and the spin–orbit shift.", "charges_and_bond_orders": "Intrinsic charges and spin populations come from the DFT code's own form of intrinsic atomic orbitals, and bond orders are Wiberg–Mayer indices in similar orbitals.", "spin_orbit_coupling": "Only degenerate radicals' first-order lowering is counted, from their PBE0 orbitals, or for a free atom from the DFT code's built-in PBE atom."}, "check_against_measurements": "This reaction counts as unchecked, as the check had too few cases like it. On 36 measured main-group bond enthalpies (nearly all to H, halogens or alkyls, and none of them to Ga or In), ωB97M-V is off by a mean of 10 kJ/mol (3.1%), and passes the marks that were set beforehand.", "check_of_the_search": "Of 139 random reactions that were searched again, with 2.5 times the effort and other random starts, 0 of 263 species and 2 of 32 saddles came out over 4 kJ/mol lower. The largest fall in a barrier was 41 kJ/mol (13%). The reaction enthalpies moved by a mean of 0.1 kJ/mol (0.04%). That leaves out 1 whose repeat hadn't ended.", "products_less_reactants": {"enthalpy_at_298_K_kJ_per_mol": {"ωB97M-V": 417.9, "PBE0-D3(BJ)": 398.8, "r²SCAN-D4": 378.5, "ωB97M(2)": 417.0, "CCSD(T)": 408.8}, "agreement": "The 5 values agree on its sign. They span 39 kJ/mol, or 9% of ωB97M-V's.", "its_parts_kJ_per_mol": {"ωB97M-V electronic energy": 437.8, "spin–orbit shift": 0.0, "PBE0-D3(BJ) zero-point energy": -27.6, "heating to 298 K": 7.7}, "PBE0-D3(BJ)_entropy_at_298_K_J_per_mol_K": 173, "ωB97M-V_Gibbs_energy_at_1_bar_kJ_per_mol": {"298 K": 366, "500 K": 332, "700 K": 297}, "D3(BJ)_dispersion's_part_of_PBE0's_value_kJ_per_mol": 6.1}, "the_broken_bond_in_PBE0-D3(BJ)": {"ligand": "iPr", "distances_Å": {"B–C": 1.546}, "bond_order": 1.06, "relaxed_force_constant_N_per_m": 355, "ligand's_intrinsic_charge_e": -0.08, "ligand's_Bader_charge_e": -0.65, "electronic_energy_to_part_the_unrelaxed_fragments_kJ_per_mol": 464, "their_relaxation_afterwards_kJ_per_mol": {"the rest": -4, "the ligand": -41}}, "ceilings_on_the_rate": {"method": "A rough ceiling, as no path was searched: the equilibrium constant, times the rate at which the two products would rejoin if every collision of hard spheres 5 Å across did so, and at most kT/h. A barrier to rejoining, a change of spin or the need to line up makes the real rate lower, perhaps by powers of ten. It's the forward rate alone, in the high-pressure limit, so a small molecule at a reactor's pressure can be far slower, and a surface far faster. The rates aren't checked against measurements, and an error of 10 kJ/mol changes one 8-fold at 300 °C. The methods share their entropies, whose error can be tenfold too, and isn't in the spread.", "200 °C": {"log10_of_the_rate_per_s": {"ωB97M-V": -27.0, "PBE0-D3(BJ)": -24.9, "r²SCAN-D4": -22.7, "ωB97M(2)": -26.9, "CCSD(T)": -26.0}, "spread_across_methods_in_powers_of_ten": 4.4, "in_ωB97M-V": {"set_by": "the products' parting", "ΔH_kJ_per_mol": 419, "log10_of_the_prefactor_of_exp(−ΔH/RT)_per_s": 19.2}}, "300 °C": {"log10_of_the_rate_per_s": {"ωB97M-V": -19.0, "PBE0-D3(BJ)": -17.3, "r²SCAN-D4": -15.4, "ωB97M(2)": -18.9, "CCSD(T)": -18.2}, "spread_across_methods_in_powers_of_ten": 3.6, "in_ωB97M-V": {"set_by": "the products' parting", "ΔH_kJ_per_mol": 419, "log10_of_the_prefactor_of_exp(−ΔH/RT)_per_s": 19.2}}, "400 °C": {"log10_of_the_rate_per_s": {"ωB97M-V": -13.4, "PBE0-D3(BJ)": -11.9, "r²SCAN-D4": -10.3, "ωB97M(2)": -13.3, "CCSD(T)": -12.7}, "spread_across_methods_in_powers_of_ten": 3.1, "in_ωB97M-V": {"set_by": "the products' parting", "ΔH_kJ_per_mol": 419, "log10_of_the_prefactor_of_exp(−ΔH/RT)_per_s": 19.1}}}, "species": [{"species": "BH2(iPr)", "name": "isopropylborane", "formula": "C3H9B", "spin": "singlet", "starts_relaxed": {"by the learned potential": 24, "by DFT, until clearly higher": 2}, "in_PBE0-D3(BJ)": {"bonds_to_the_centre": [{"ligand": "H", "count": 2, "distances_Å": {"B–H": 1.199}, "bond_order": 0.98, "relaxed_force_constant_N_per_m": 366, "ligand's_intrinsic_charge_e": 0.02}, {"ligand": "iPr", "count": 1, "distances_Å": {"B–C": 1.546}, "bond_order": 1.06, "relaxed_force_constant_N_per_m": 355, "ligand's_intrinsic_charge_e": -0.08}], "angles_degrees": {"C–B–H": [120, 121], "H–B–H": [119]}, "centre's_charge_e": {"intrinsic": 0.05, "Bader": 1.92}, "dipole_moment_D": 0.67, "highest_filled_level_eV": -8.34, "orbital_gap_eV": 7.1, "zero_point_energy_kJ_per_mol": 296.4, "entropy_at_298_K_J_per_mol_K": 308, "strongest_harmonic_infrared_bands_[cm⁻¹,km/mol]": [[2560, 118], [2638, 144], [3039, 64], [3103, 53], [3124, 53]], "atoms_Å": "B 0.000 0.000 0.000; H -0.510 -1.024 0.358; H 0.363 0.784 0.831; C 1.073 1.428 -1.910; C 0.061 0.364 -1.501; C 0.006 -0.794 -2.492; H 0.880 1.800 -2.920; H 2.085 1.014 -1.907; H 1.064 2.277 -1.226; H -0.946 0.849 -1.507; H 0.965 -1.319 -2.518; H -0.198 -0.445 -3.508; H -0.760 -1.521 -2.220"}}, {"species": "BH2", "name": "boron dihydride", "formula": "H2B", "spin": "doublet", "⟨S²⟩_in_ωB97M-V": 0.751, "starts_relaxed": {"by the learned potential": 8, "by DFT, until clearly higher": 3}, "in_PBE0-D3(BJ)": {"bonds_to_the_centre": [{"ligand": "H", "count": 2, "distances_Å": {"B–H": 1.191}, "bond_order": 1.0, "relaxed_force_constant_N_per_m": 385, "ligand's_intrinsic_charge_e": 0.03}], "angles_degrees": {"H–B–H": [129]}, "centre's_charge_e": {"intrinsic": -0.07, "Bader": 1.27}, "centre's_intrinsic_spin_population": 1.02, "dipole_moment_D": 0.5, "highest_filled_level_eV": -6.16, "orbital_gap_eV": 3.82, "zero_point_energy_kJ_per_mol": 37.8, "entropy_at_298_K_J_per_mol_K": 194, "strongest_harmonic_infrared_bands_[cm⁻¹,km/mol]": [[978, 8], [2583, 14], [2755, 93]], "atoms_Å": "B 0.000 0.000 0.000; H -1.164 -0.142 0.206; H 0.718 -0.601 -0.736"}}, {"species": "iPr", "name": "isopropyl radical", "formula": "C3H7", "smiles": "C[CH]C", "spin": "doublet", "⟨S²⟩_in_ωB97M-V": 0.754}], "run_times": ["search over shapes, conformers and spins, with the learned potential OrbMol-v2, 3 runs (3 to 13 atoms): 11 to 38 s each on 4 vCPUs (AMD EPYC, Intel Xeon).", "PBE0-D3(BJ) relaxations and vibrations, in the DFT code, 3 runs (3 to 13 atoms): 15 to 60 s each on 4 vCPUs (AMD EPYC, Intel Xeon).", "single points in four functionals, with PBE0's charges and bond orders, in the DFT code, 3 runs (3 to 13 atoms): 19 to 53 s each on 4 vCPUs (AMD EPYC).", "CCSD(T) in a triple-zeta basis, and MP2 in a quadruple-zeta one, in the DFT code, 2 runs (10 to 13 atoms): 24 to 30 s each on 8 vCPUs (AMD EPYC).", "CCSD(T) in a triple-zeta basis, and MP2 in a quadruple-zeta one, in the DFT code (3 atoms): 8 s on 4 vCPUs (AMD EPYC).", "PBE0-D3(BJ) single points of the two unrelaxed fragments, in the DFT code (3 atoms): 6 s on 4 vCPUs (AMD EPYC)."]}